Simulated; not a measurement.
{"formula": "RbMnInI4", "space_group": "P2_1/m", "property": "electric field gradients and quadrupole couplings", "method": {"name": "r²SCAN+U+rVV10 (U = 1.7 eV on Mn)", "program": "dft", "known_error": "In our tests on 74 crystals, none a known magnet or with a U, 83 quadrupole couplings lay typically 10% from the measured ones, but small ones can be far off, and in four salts with nearly degenerate d orbitals Fe's Mössbauer splittings were mostly 1.6 to 3 times too large."}, "notes": ["The gradients are for atoms at rest. Vzz is the tensor's principal value of largest size. A coupling is the size of eQVzz/h, for the isotope's tabulated quadrupole moment Q (Stone, IAEA, INDC(NDS)-0833, 2021). A site's number counts its element's sites in the structure's order.", "Spin–orbit coupling is left out, which can move the gradients at and beside In and I. In our tests it moved some heavy elements' by next to nothing, and Bi's in Bi₂Se₃ by over half.", "The gradients are those of the magnetic state, whose order, uneven filling of the orbitals or slight distortion can give a site a gradient or an asymmetry that the structure's symmetry forbids. Where it makes a site's atoms differ, the largest is given. An NQR line leaves out the hyperfine field of that order, which would split it.", "The remaining notes are on the crystal's structure and ground state.", "In our tests on five chlorides and bromides, the gap in r²SCAN with a U was up to 1.5 eV too narrow.", "r²SCAN+U+rVV10 can choose the wrong magnetic order, or give one to a crystal that really has none."], "values": {"sites": {"Rb": {"Vzz_1e21_V_per_m2": -2.15, "asymmetry": 0.47, "isotope": "87Rb", "quadrupole_coupling_size_MHz": 6.93, "highest_NQR_line_MHz": 3.59}, "Mn": {"Vzz_1e21_V_per_m2": 1.39, "asymmetry": 0.58, "isotope": "55Mn", "quadrupole_coupling_size_MHz": 11.1, "highest_NQR_line_MHz": 3.15}, "In": {"Vzz_1e21_V_per_m2": -1.67, "asymmetry": 0.54, "isotope": "115In", "quadrupole_coupling_size_MHz": 31.1, "highest_NQR_line_MHz": 5.05}, "I1": {"Vzz_1e21_V_per_m2": 27.7, "asymmetry": 0.18, "Vzz_axis": "towards a neighbouring Mn", "isotope": "127I", "quadrupole_coupling_size_MHz": 460, "highest_NQR_line_MHz": 137}, "I2": {"Vzz_1e21_V_per_m2": 23.7, "asymmetry": 0.07, "Vzz_axis": "towards a neighbouring Mn", "isotope": "127I", "quadrupole_coupling_size_MHz": 395, "highest_NQR_line_MHz": 118}, "I3": {"Vzz_1e21_V_per_m2": 10.9, "asymmetry": 0.34, "Vzz_axis": "towards a neighbouring Mn", "isotope": "127I", "quadrupole_coupling_size_MHz": 182, "highest_NQR_line_MHz": 53.4}}}, "structure": {"cell": {"a": 7.808, "b": 8.002, "c": 9.773, "beta": 108.66}, "sites": [["Rb", "2e", 0.2092, 0.25, 0.0446], ["Mn", "2e", 0.7767, 0.25, 0.2113], ["In", "2e", 0.2548, 0.25, 0.565], ["I", "2e", 0.5697, 0.25, 0.3842], ["I", "2e", 0.6112, 0.25, 0.9219], ["I", "4f", 0.0183, 0.5062, 0.2827]], "relaxed_in": "r²SCAN+U+rVV10 (U = 1.7 eV on Mn)", "starting_structure": "a calculated one from the Alexandria database"}, "ground_state": {"method": "r²SCAN+U+rVV10", "program": "dft", "energy_above_hull_meV_per_atom": 34, "magnetic_order": "antiferromagnetic"}, "notes_on_the_results": {"notes": ["By Löwdin's projections, I1's p orbital along the axis of Vzz holds 1.71 electrons, and the two across it 1.90 each on average; I2's p orbital along the axis of Vzz holds 1.74 electrons, and the two across it 1.92 each on average; I3's p orbital along the axis of Vzz holds 1.80 electrons, and the two across it 1.84 each on average. These counts move charge from anions to cations, so they compare only between sites with like neighbours, and to about 0.03 electron. In our tests an imbalance of under 0.2 electron followed the gradient poorly."]}, "run_times": {"this_property": ["r²SCAN+U+rVV10 single point with electric field gradients (14 atoms, 72 k-points, spin-polarised): 66 s on 16 vCPUs (Intel Xeon).", "r²SCAN+U+rVV10 single point (14 atoms, 72 k-points, spin-polarised): 90 s on 16 vCPUs (Intel Xeon).", "Together these used 42 vCPU-minutes."]}}